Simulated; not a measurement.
{"material": "amorphous Hf₀.₈Al₀.₂O₁.₉ on Ge", "family": "amorphous insulators on silicon, germanium and other cubic channels", "design": {"channel": "Ge", "host": "Hf", "guest": "Al", "share": 0.2, "nitrogen": 0}, "what": "one periodic stack of amorphous Hf₀.₈Al₀.₂O₁.₉ and Ge(001), with two interfaces", "formula": "Al8Hf32Ge88O92", "method": "A stack is periodic, with two abrupt interfaces on Ge(001), and has no native oxide, interlayer, hydrogen or fixed charge. The insulator has just enough extra anions to take the electrons of the faces' cut bonds. The insulator was melted and quenched between the faces by the learned potential PET-MAD, with every mass set to 25 u, under restraints that keep the channel whole, its back bonds free of anions, the anions apart and the film unpolarised. Then r²SCAN relaxed it for up to about eight steps at one k-point, with the channel's inner planes held, and lined up the two sides by the potentials at their atoms. The insulator's edges are medians over 6 cells of the glass alone, which PET-MAD quenched and r²SCAN relaxed. They are from PBE0 with 1/ε∞ of exact exchange, in one snapshot of PET-MAD's zero-point and 300 K vibrations. The channel's edges are HSE06's at r²SCAN's lattice, with the valence edge raised as spin–orbit coupling raises r²SCAN's. The code is our DFT code, but for the channel's lattice and spin–orbit shift and the glass's ε∞, which are VASP's.", "check_against_measurements": {"summary": "This method failed its check, against internal photoemission from one group on 12 channels and photoemission from seven groups on silicon. Between channels, a change in the insulator's conduction edge over the channel's valence edge was 0.68 eV off (root mean square), where 0.5 was allowed and predicting no change gives 0.70. A change of insulator was 0.69 eV off for electrons, against 0.64, and 0.87 for holes, against 0.92. Without silica, both were about twice as far off as predicting no change. Against internal photoemission, the conduction edges of insulators other than silica lay 0.5 eV too low on silicon, on average, and 0.5 eV too high on germanium. Barriers for holes were 0.7 eV too high on average, and Al₂O₃'s and HfO₂'s on silicon 0.9 to 2.3 eV too high. Nine of the alloy channels weren't compared, SiGe among them. The channel's gap, which the barrier for electrons subtracts, is unchecked, as are the density, the permittivity and the bonds.", "properties": {}}, "caveats": ["The potential feels no long-range field, and it sets where the ions near the interface end up, and so the interface's dipole. Melting eight pairs again in r²SCAN moved their mean barriers by up to 0.7 eV, and the standard errors leave that out.", "A stack has a gap if r²SCAN gives it over 0.3 eV at its one k-point. The others are averaged in, and the mean is unsound if they are the majority.", "By our own rule, a cell is partly crystallised if its cations' strongest Bragg peak is over half a perfect crystal's. Glassy ones have 0.15 to 0.4 of it, and some lie between.", "The hybrid's gaps of these glasses can miss those of real films by about 2 eV either way. Silica's is 9.9 eV against a measured 8.9 (Afanas'ev and Stesmans, 2000)."], "against_photoemission": "This very pair wasn't compared. In the check's HfO₂ on Ge, the insulator's conduction edge over the channel's valence edge is 0.52 eV above one group's measured value, and the barrier for holes is within 0.1 eV of what follows from that group's gap of the insulator. This design may miss by another amount.", "this_stack": {"electron_barrier_ev": 3.509, "hole_barrier_ev": 2.263, "r2scan_gap_at_one_k_point_ev": 0.4}, "mean_of_all_stacks": {"electron_barrier_ev": 2.818, "hole_barrier_ev": 2.953, "percent_with_a_gap": 90.0}, "partly_crystallised": false, "strongest_bragg_peak_of_the_cations": 0.31, "mean_atom_of_the_channel_faces": {"bonds_to_insulator_anions": 2.062, "bonds_to_insulator_cations": 0.0, "bonds_along_the_face": 0.125, "share_with_under_four_bonds": 0.0}, "largest_force_left_ev_angstrom": 0.168, "quench_ps": 14.1, "structure_from_learned_potential": {"lattice_angstrom": [[11.361, 0.0, 0.0], [0.0, 11.361, 0.0], [0.0, 0.0, 30.745]], "sites_fractional": [["Ge", 0.0455, 0.0306, 0.4565], ["Ge", 0.2029, 0.1931, 0.4596], ["Ge", 0.9635, 0.4514, 0.4685], ["Ge", 0.2836, 0.7626, 0.477], ["Ge", 0.5425, 0.0415, 0.4688], ["Ge", 0.7526, 0.2475, 0.4526], ["Ge", 0.5243, 0.5251, 0.4594], ["Ge", 0.7341, 0.742, 0.4566], ["Ge", 0.1182, 0.3642, 0.4191], ["Ge", 0.3797, 0.1229, 0.4196], ["Ge", 0.1428, 0.8677, 0.4168], ["Ge", 0.3711, 0.6298, 0.4176], ["Ge", 0.624, 0.3784, 0.4128], ["Ge", 0.8841, 0.1179, 0.4132], ["Ge", 0.6214, 0.887, 0.4162], ["Ge", 0.8806, 0.6169, 0.4193], ["Ge", 0.9997, 0.2502, 0.3682], ["Ge", 0.2571, 0.999, 0.3701], ["Ge", 0.0036, 0.7488, 0.3724], ["Ge", 0.2459, 0.4982, 0.373], ["Ge", 0.4958, 0.2503, 0.3705], ["Ge", 0.7513, 0.9988, 0.3691], ["Ge", 0.497, 0.754, 0.3709], ["Ge", 0.7535, 0.5031, 0.3695], ["Ge", 0.125, 0.125, 0.3233], ["Ge", 0.375, 0.375, 0.3233], ["Ge", 0.125, 0.625, 0.3233], ["Ge", 0.375, 0.875, 0.3233], ["Ge", 0.625, 0.125, 0.3233], ["Ge", 0.875, 0.375, 0.3233], ["Ge", 0.625, 0.625, 0.3233], ["Ge", 0.875, 0.875, 0.3233], ["Ge", 0.0, 0.0, 0.2771], ["Ge", 0.25, 0.25, 0.2771], ["Ge", 0.0, 0.5, 0.2771], ["Ge", 0.25, 0.75, 0.2771], ["Ge", 0.5, 0.0, 0.2771], ["Ge", 0.75, 0.25, 0.2771], ["Ge", 0.5, 0.5, 0.2771], ["Ge", 0.75, 0.75, 0.2771], ["Ge", 0.125, 0.375, 0.2309], ["Ge", 0.375, 0.125, 0.2309], ["Ge", 0.125, 0.875, 0.2309], ["Ge", 0.375, 0.625, 0.2309], ["Ge", 0.625, 0.375, 0.2309], ["Ge", 0.875, 0.125, 0.2309], ["Ge", 0.625, 0.875, 0.2309], ["Ge", 0.875, 0.625, 0.2309], ["Ge", 0.0, 0.25, 0.1848], ["Ge", 0.25, 0.0, 0.1848], ["Ge", 0.0, 0.75, 0.1848], ["Ge", 0.25, 0.5, 0.1848], ["Ge", 0.5, 0.25, 0.1848], ["Ge", 0.75, 0.0, 0.1848], ["Ge", 0.5, 0.75, 0.1848], ["Ge", 0.75, 0.5, 0.1848], ["Ge", 0.125, 0.125, 0.1386], ["Ge", 0.375, 0.375, 0.1386], ["Ge", 0.125, 0.625, 0.1386], ["Ge", 0.375, 0.875, 0.1386], ["Ge", 0.625, 0.125, 0.1386], ["Ge", 0.875, 0.375, 0.1386], ["Ge", 0.625, 0.625, 0.1386], ["Ge", 0.875, 0.875, 0.1386], ["Ge", 0.0055, 0.0005, 0.092], ["Ge", 0.2475, 0.2554, 0.0928], ["Ge", 0.0084, 0.492, 0.0928], ["Ge", 0.2587, 0.7442, 0.0926], ["Ge", 0.5001, 0.0041, 0.0909], ["Ge", 0.7511, 0.2475, 0.0885], ["Ge", 0.5003, 0.4993, 0.0875], ["Ge", 0.7527, 0.7476, 0.0953], ["Ge", 0.1516, 0.3953, 0.0439], ["Ge", 0.3767, 0.1404, 0.0465], ["Ge", 0.1452, 0.8805, 0.0494], ["Ge", 0.374, 0.6301, 0.0382], ["Ge", 0.6272, 0.3725, 0.0392], ["Ge", 0.887, 0.1245, 0.043], ["Ge", 0.6347, 0.8737, 0.0498], ["Ge", 0.8785, 0.6212, 0.0523], ["Ge", 0.0138, 0.2673, 0.0025], ["Ge", 0.2812, 0.9951, 0.0009], ["Ge", 0.9928, 0.7686, 0.0134], ["Ge", 0.2109, 0.5871, 0.9788], ["Ge", 0.4786, 0.2674, 0.9921], ["Ge", 0.7811, 0.9697, 0.0018], ["Ge", 0.5398, 0.7397, 0.9975], ["Ge", 0.7632, 0.5086, 0.9988], ["O", 0.7048, 0.5388, 0.8651], ["O", 0.9043, 0.1195, 0.9], ["Al", 0.4573, 0.4812, 0.7093], ["O", 0.1844, 0.0306, 0.9581], ["Hf", 0.374, 0.918, 0.5569], ["Hf", 0.8411, 0.2073, 0.8455], ["O", 0.2693, 0.6476, 0.754], ["O", 0.0114, 0.2184, 0.8151], ["O", 0.169, 0.6965, 0.5098], ["O", 0.7628, 0.5714, 0.7812], ["Hf", 0.1429, 0.5568, 0.5603], ["Hf", 0.8138, 0.9592, 0.8926], ["O", 0.1847, 0.8784, 0.5904], ["Hf", 0.0788, 0.0825, 0.9118], ["Hf", 0.2552, 0.2974, 0.7076], ["O", 0.8212, 0.7741, 0.8968], ["Hf", 0.4491, 0.7819, 0.6643], ["O", 0.9084, 0.3826, 0.9877], ["O", 0.5472, 0.1808, 0.9501], ["Hf", 0.6871, 0.6627, 0.9142], ["O", 0.8912, 0.8617, 0.9842], ["O", 0.4054, 0.3014, 0.5923], ["Hf", 0.7443, 0.1269, 0.6997], ["O", 0.3204, 0.6112, 0.9367], ["Hf", 0.3196, 0.4347, 0.9081], ["O", 0.6368, 0.1206, 0.7642], ["O", 0.9865, 0.8061, 0.6532], ["O", 0.6306, 0.7225, 0.6652], ["O", 0.8209, 0.3497, 0.8025], ["Hf", 0.806, 0.7555, 0.5649], ["Hf", 0.4255, 0.1214, 0.6488], ["O", 0.0529, 0.2469, 0.9459], ["O", 0.4819, 0.7769, 0.7312], ["O", 0.4132, 0.7595, 0.5105], ["O", 0.1457, 0.4779, 0.9431], ["O", 1.0, 0.9203, 0.9004], ["O", 0.6661, 0.65, 0.5694], ["Hf", 0.1867, 0.2407, 0.8243], ["Al", 0.6103, 0.3273, 0.6548], ["O", 0.3765, 0.3592, 0.9651], ["O", 0.9793, 0.7291, 0.5569], ["O", 0.2414, 0.4483, 0.6748], ["Al", 0.977, 0.6497, 0.6473], ["O", 0.9856, 0.5188, 0.7858], ["Hf", 0.484, 0.2208, 0.767], ["O", 0.0702, 0.2696, 0.6983], ["O", 0.6863, 0.823, 0.7851], ["O", 0.5282, 0.6562, 0.8853], ["O", 0.8159, 0.0286, 0.8311], ["O", 0.3524, 0.0694, 0.5883], ["O", 0.0284, 0.6053, 0.7005], ["O", 0.5104, 0.6287, 0.7925], ["O", 0.7389, 0.9518, 0.7015], ["O", 0.0044, 0.9775, 0.5082], ["O", 0.4796, 0.3688, 0.8844], ["Hf", 0.0927, 0.8496, 0.5378], ["Hf", 0.358, 0.9974, 0.8426], ["Al", 0.67, 0.5833, 0.6253], ["O", 0.4191, 0.9473, 0.9801], ["O", 0.2069, 0.3392, 0.8748], ["O", 0.7772, 0.8804, 0.6052], ["Hf", 0.6472, 0.6947, 0.7445], ["O", 0.1669, 0.3204, 0.7669], ["Al", 0.3911, 0.7229, 0.7748], ["O", 0.6406, 0.6176, 0.9803], ["O", 0.6393, 0.9421, 0.8734], ["O", 0.7193, 0.9999, 0.9495], ["O", 0.7798, 0.8103, 0.5039], ["O", 0.4491, 0.7941, 0.5949], ["O", 0.3924, 0.3781, 0.7456], ["Hf", 0.3483, 0.718, 0.8783], ["O", 0.4959, 0.9896, 0.5184], ["O", 0.2581, 0.2082, 0.6498], ["Hf", 0.3603, 0.4525, 0.6178], ["O", 0.5972, 0.1705, 0.6472], ["O", 0.3428, 0.8083, 0.82], ["O", 0.9031, 0.3619, 0.8778], ["O", 0.4562, 0.1001, 0.8832], ["O", 0.4761, 0.4979, 0.5115], ["Al", 0.134, 0.8682, 0.6467], ["O", 0.1993, 0.4006, 0.5827], ["Hf", 0.7093, 0.4059, 0.7527], ["O", 0.3547, 0.5431, 0.8554], ["Hf", 0.9725, 0.4362, 0.9284], ["O", 0.3935, 0.6027, 0.6798], ["O", 0.8183, 0.5408, 0.9446], ["O", 0.1872, 0.0781, 0.86], ["Hf", 0.0401, 0.1473, 0.6511], ["O", 0.2484, 0.7775, 0.6693], ["O", 0.317, 0.5877, 0.5716], ["Al", 0.5446, 0.2291, 0.8935], ["O", 0.5114, 0.5514, 0.61], ["O", 0.6534, 0.1503, 0.4811], ["O", 0.8474, 0.3478, 0.4819], ["O", 0.5744, 0.3691, 0.7975], ["O", 0.9707, 0.5802, 0.8828], ["O", 0.0846, 0.1672, 0.5905], ["Hf", 0.6522, 0.9779, 0.8052], ["O", 0.4658, 0.3775, 0.6663], ["Hf", 0.487, 0.6374, 0.5535], ["Hf", 0.8672, 0.5042, 0.8335], ["O", 0.6785, 0.2125, 0.8677], ["O", 0.7, 0.4366, 0.6364], ["O", 0.8671, 0.1332, 0.6549], ["O", 0.1132, 0.0038, 0.6692], ["O", 0.1729, 0.7418, 0.8823], ["O", 0.396, 0.8883, 0.895], ["O", 0.5833, 0.8042, 0.9464], ["O", 0.6011, 0.525, 0.7224], ["O", 0.2467, 0.2199, 0.5122], ["Hf", 0.0175, 0.7422, 0.9051], ["O", 0.8646, 0.1898, 0.7413], ["O", 0.8677, 0.4318, 0.7217], ["O", 0.8298, 0.6487, 0.627], ["O", 0.479, 0.9926, 0.7996], ["O", 0.2505, 0.9077, 0.5061], ["O", 0.6466, 0.2899, 0.7108], ["Hf", 0.979, 0.314, 0.7541], ["O", 0.4433, 0.9549, 0.6629], ["O", 0.3475, 0.175, 0.8075], ["O", 0.6297, 0.6354, 0.4746], ["O", 0.0999, 0.6034, 0.6192], ["O", 0.3945, 0.1672, 0.7145], ["O", 0.8185, 0.6989, 0.717], ["Al", 0.909, 0.579, 0.7386], ["Hf", 0.245, 0.2261, 0.5769], ["Hf", 0.2117, 0.6191, 0.6966], ["O", 0.0677, 0.6949, 0.9669], ["Hf", 0.7986, 0.8238, 0.6657], ["O", 0.0253, 0.4874, 0.5177], ["Hf", 0.529, 0.9766, 0.9277], ["Hf", 0.5332, 0.5102, 0.8402]]}, "structure_after_r2scan": {"lattice_angstrom": [[11.361, 0.0, 0.0], [0.0, 11.361, 0.0], [0.0, 0.0, 30.745]], "sites_fractional": [["Ge", 0.0429, 0.028, 0.4578], ["Ge", 0.2008, 0.1895, 0.4594], ["Ge", 0.9591, 0.444, 0.4684], ["Ge", 0.2767, 0.7545, 0.4779], ["Ge", 0.5381, 0.0378, 0.4689], ["Ge", 0.7477, 0.2432, 0.4534], ["Ge", 0.5197, 0.521, 0.4597], ["Ge", 0.7328, 0.7346, 0.4573], ["Ge", 0.1157, 0.3602, 0.4199], ["Ge", 0.3771, 0.1213, 0.4201], ["Ge", 0.134, 0.8681, 0.4142], ["Ge", 0.3682, 0.6281, 0.4155], ["Ge", 0.6201, 0.3755, 0.4117], ["Ge", 0.8814, 0.1139, 0.4127], ["Ge", 0.6221, 0.8831, 0.418], ["Ge", 0.8786, 0.6121, 0.4201], ["Ge", 0.9979, 0.2479, 0.3684], ["Ge", 0.2565, 0.9973, 0.3701], ["Ge", 1.0, 0.7433, 0.372], ["Ge", 0.2417, 0.4947, 0.3727], ["Ge", 0.4925, 0.2468, 0.3701], ["Ge", 0.7482, 0.9959, 0.3693], ["Ge", 0.4975, 0.7545, 0.3711], ["Ge", 0.7516, 0.5015, 0.3697], ["Ge", 0.125, 0.125, 0.3233], ["Ge", 0.375, 0.375, 0.3233], ["Ge", 0.125, 0.625, 0.3233], ["Ge", 0.375, 0.875, 0.3233], ["Ge", 0.625, 0.125, 0.3233], ["Ge", 0.875, 0.375, 0.3233], ["Ge", 0.625, 0.625, 0.3233], ["Ge", 0.875, 0.875, 0.3233], ["Ge", 0.0, 0.0, 0.2771], ["Ge", 0.25, 0.25, 0.2771], ["Ge", 0.0, 0.5, 0.2771], ["Ge", 0.25, 0.75, 0.2771], ["Ge", 0.5, 0.0, 0.2771], ["Ge", 0.75, 0.25, 0.2771], ["Ge", 0.5, 0.5, 0.2771], ["Ge", 0.75, 0.75, 0.2771], ["Ge", 0.125, 0.375, 0.2309], ["Ge", 0.375, 0.125, 0.2309], ["Ge", 0.125, 0.875, 0.2309], ["Ge", 0.375, 0.625, 0.2309], ["Ge", 0.625, 0.375, 0.2309], ["Ge", 0.875, 0.125, 0.2309], ["Ge", 0.625, 0.875, 0.2309], ["Ge", 0.875, 0.625, 0.2309], ["Ge", 0.0, 0.25, 0.1848], ["Ge", 0.25, 0.0, 0.1848], ["Ge", 0.0, 0.75, 0.1848], ["Ge", 0.25, 0.5, 0.1848], ["Ge", 0.5, 0.25, 0.1848], ["Ge", 0.75, 0.0, 0.1848], ["Ge", 0.5, 0.75, 0.1848], ["Ge", 0.75, 0.5, 0.1848], ["Ge", 0.125, 0.125, 0.1386], ["Ge", 0.375, 0.375, 0.1386], ["Ge", 0.125, 0.625, 0.1386], ["Ge", 0.375, 0.875, 0.1386], ["Ge", 0.625, 0.125, 0.1386], ["Ge", 0.875, 0.375, 0.1386], ["Ge", 0.625, 0.625, 0.1386], ["Ge", 0.875, 0.875, 0.1386], ["Ge", 0.0014, 0.0025, 0.0928], ["Ge", 0.2459, 0.2593, 0.0928], ["Ge", 0.0059, 0.4932, 0.0937], ["Ge", 0.2543, 0.7478, 0.0933], ["Ge", 0.4966, 0.006, 0.0916], ["Ge", 0.7469, 0.2492, 0.0891], ["Ge", 0.4956, 0.4995, 0.0872], ["Ge", 0.7492, 0.7503, 0.0958], ["Ge", 0.1419, 0.3948, 0.0428], ["Ge", 0.3724, 0.1412, 0.0468], ["Ge", 0.1389, 0.8823, 0.0502], ["Ge", 0.3663, 0.6346, 0.0384], ["Ge", 0.6218, 0.3728, 0.0388], ["Ge", 0.8786, 0.1221, 0.0437], ["Ge", 0.6277, 0.8742, 0.0502], ["Ge", 0.8746, 0.6216, 0.0538], ["Ge", 0.0013, 0.2668, 0.0048], ["Ge", 0.2707, 0.9981, 0.0026], ["Ge", 0.99, 0.7658, 0.0151], ["Ge", 0.2056, 0.5791, 0.9797], ["Ge", 0.4721, 0.267, 0.9919], ["Ge", 0.7745, 0.965, 0.0031], ["Ge", 0.5335, 0.7371, 0.0002], ["Ge", 0.7617, 0.5074, 0.0019], ["O", 0.6877, 0.5201, 0.876], ["O", 0.8884, 0.1123, 0.9018], ["Al", 0.4387, 0.4681, 0.7101], ["O", 0.171, 0.0333, 0.9608], ["Hf", 0.3662, 0.9112, 0.5559], ["Hf", 0.8267, 0.2018, 0.8478], ["O", 0.2417, 0.6473, 0.752], ["O", 0.9933, 0.2061, 0.8157], ["O", 0.1609, 0.6855, 0.509], ["O", 0.6922, 0.552, 0.7954], ["Hf", 0.1319, 0.5487, 0.5614], ["Hf", 0.8004, 0.9513, 0.8934], ["O", 0.164, 0.8667, 0.5903], ["Hf", 0.0624, 0.0769, 0.9142], ["Hf", 0.235, 0.2844, 0.7087], ["O", 0.8067, 0.7668, 0.8982], ["Hf", 0.431, 0.7754, 0.6635], ["O", 0.8967, 0.3837, 0.9911], ["O", 0.5391, 0.1794, 0.9503], ["Hf", 0.6722, 0.6599, 0.917], ["O", 0.8847, 0.8565, 0.9869], ["O", 0.3896, 0.2799, 0.5964], ["Hf", 0.7249, 0.1113, 0.6983], ["O", 0.3133, 0.6067, 0.9373], ["Hf", 0.3104, 0.4315, 0.9072], ["O", 0.6198, 0.1055, 0.7611], ["O", 0.9708, 0.7899, 0.6547], ["O", 0.6127, 0.7087, 0.6635], ["O", 0.8106, 0.3462, 0.8047], ["Hf", 0.798, 0.7349, 0.5667], ["Hf", 0.4074, 0.1167, 0.6478], ["O", 0.0349, 0.2432, 0.9482], ["O", 0.4598, 0.771, 0.7307], ["O", 0.4069, 0.7495, 0.5099], ["O", 0.1364, 0.4721, 0.9446], ["O", 0.9872, 0.9132, 0.9043], ["O", 0.6526, 0.6369, 0.5705], ["Hf", 0.1673, 0.2377, 0.8253], ["Al", 0.5976, 0.3163, 0.6564], ["O", 0.3681, 0.3576, 0.9658], ["O", 0.9744, 0.7102, 0.5589], ["O", 0.2274, 0.4338, 0.6755], ["Al", 0.965, 0.635, 0.647], ["O", 0.936, 0.5762, 0.7942], ["Hf", 0.4652, 0.203, 0.7679], ["O", 0.0512, 0.2522, 0.699], ["O", 0.6581, 0.8153, 0.7877], ["O", 0.5213, 0.6595, 0.8816], ["O", 0.8013, 0.0213, 0.8321], ["O", 0.3324, 0.0575, 0.5878], ["O", 0.014, 0.5937, 0.7007], ["O", 0.4766, 0.622, 0.7912], ["O", 0.722, 0.9362, 0.7007], ["O", 0.9972, 0.9677, 0.5074], ["O", 0.4699, 0.3664, 0.8843], ["Hf", 0.0802, 0.836, 0.537], ["Hf", 0.3382, 0.9951, 0.8443], ["Al", 0.6532, 0.5694, 0.6263], ["O", 0.4059, 0.947, 0.9811], ["O", 0.1924, 0.3375, 0.8753], ["O", 0.7662, 0.8604, 0.6059], ["Hf", 0.6175, 0.6832, 0.7487], ["O", 0.1431, 0.3164, 0.7676], ["Al", 0.3633, 0.7197, 0.7734], ["O", 0.6316, 0.6154, 0.9835], ["O", 0.6245, 0.9388, 0.8752], ["O", 0.7093, 0.9907, 0.9513], ["O", 0.7788, 0.7947, 0.5062], ["O", 0.4353, 0.7837, 0.5941], ["O", 0.3736, 0.364, 0.7458], ["Hf", 0.3397, 0.7132, 0.8771], ["O", 0.4882, 0.9853, 0.5185], ["O", 0.2338, 0.1949, 0.6502], ["Hf", 0.3466, 0.4372, 0.6185], ["O", 0.582, 0.1597, 0.6485], ["O", 0.3262, 0.8086, 0.8195], ["O", 0.8879, 0.3541, 0.8809], ["O", 0.4359, 0.098, 0.8858], ["O", 0.4667, 0.4917, 0.5109], ["Al", 0.116, 0.8558, 0.6462], ["O", 0.1874, 0.3899, 0.583], ["Hf", 0.6883, 0.3975, 0.7554], ["O", 0.3467, 0.5391, 0.856], ["Hf", 0.9613, 0.4318, 0.93], ["O", 0.3779, 0.5899, 0.6796], ["O", 0.8135, 0.5431, 0.9484], ["O", 0.1694, 0.0766, 0.8628], ["Hf", 0.0245, 0.1346, 0.6499], ["O", 0.2359, 0.7691, 0.6674], ["O", 0.3051, 0.5759, 0.572], ["Al", 0.5291, 0.2248, 0.8932], ["O", 0.4974, 0.5345, 0.6098], ["O", 0.6482, 0.147, 0.4815], ["O", 0.8425, 0.3421, 0.4821], ["O", 0.5556, 0.3495, 0.7979], ["O", 0.9574, 0.5721, 0.886], ["O", 0.0658, 0.1544, 0.5887], ["Hf", 0.6383, 0.9738, 0.8063], ["O", 0.4525, 0.3648, 0.6674], ["Hf", 0.4737, 0.6279, 0.555], ["Hf", 0.839, 0.5017, 0.8382], ["O", 0.6611, 0.2017, 0.8666], ["O", 0.6874, 0.4243, 0.6375], ["O", 0.8518, 0.124, 0.6554], ["O", 0.0924, 0.9901, 0.6694], ["O", 0.1626, 0.7338, 0.8839], ["O", 0.3822, 0.8844, 0.8955], ["O", 0.5646, 0.7984, 0.948], ["O", 0.5821, 0.5133, 0.7229], ["O", 0.2382, 0.2133, 0.5127], ["Hf", 0.0088, 0.7339, 0.9066], ["O", 0.8449, 0.1683, 0.7427], ["O", 0.858, 0.4304, 0.7305], ["O", 0.8175, 0.6306, 0.6284], ["O", 0.4653, 0.0047, 0.8033], ["O", 0.2407, 0.8968, 0.5064], ["O", 0.6387, 0.2811, 0.7116], ["Hf", 0.9574, 0.2895, 0.7538], ["O", 0.4285, 0.9478, 0.6606], ["O", 0.3216, 0.1683, 0.8071], ["O", 0.6277, 0.6271, 0.4737], ["O", 0.0935, 0.5905, 0.622], ["O", 0.3756, 0.1556, 0.7141], ["O", 0.7909, 0.6824, 0.722], ["Al", 0.9009, 0.5813, 0.7394], ["Hf", 0.2255, 0.2135, 0.577], ["Hf", 0.1973, 0.6089, 0.6938], ["O", 0.0669, 0.6908, 0.9691], ["Hf", 0.7788, 0.8043, 0.667], ["O", 0.0182, 0.4771, 0.5183], ["Hf", 0.5141, 0.9731, 0.9282], ["Hf", 0.5298, 0.5076, 0.8386]]}, "definitions": "The barrier for holes is the channel's valence edge less the insulator's, and that for electrons is the insulator's conduction edge less the channel's. By our own rule, the glass's valence edge passes over one filled level for every 20 anions, which in oxides usually puts it 0.2 to 0.7 eV under the highest, and with nitrogen can put it further. Its conduction edge passes over up to as many empty levels that are spread over fewer than ten atoms.", "run_times": ["r²SCAN and HSE06 on the channel's crystal in our DFT code (8 atoms): 44 s on 16 vCPUs (Intel Xeon).", "melt, quench and vibrations of the glass with PET-MAD, 6 runs (116 atoms): 1,861 to 2,797 s each on 4 vCPUs (AMD EPYC).", "r²SCAN relaxation of the glass in our DFT code, 6 runs (116 atoms): 190 to 754 s each on 16 vCPUs (AMD EPYC, Intel Xeon).", "levels of the glass in our DFT code, once with HSE06 and twice with dielectric-dependent PBE0, 6 runs (116 atoms): 586 to 992 s each on 16 vCPUs (AMD EPYC, Intel Xeon).", "melt and quench of the insulator on the channel with PET-MAD, 10 runs (220 atoms): 719 to 1,246 s each on 16 vCPUs (AMD EPYC, Intel Xeon).", "r²SCAN relaxation of the stack in our DFT code, 10 runs (220 atoms): 280 to 566 s each on 16 vCPUs (AMD EPYC, Intel Xeon)."]}